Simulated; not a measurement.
{"formula": "Y5Bi4Te", "space_group": "Immm", "property": "Bader charges", "method": {"name": "r²SCAN+rVV10, with Bader's analysis of the density", "program": "our DFT code", "known_error": "In our tests on over 100 crystals, our DFT code's and VASP's mean charges of an element differed by 0.01 e in the median, and by about 0.3 e at most, in perchlorates, where our DFT code's match a calculation with all the electrons."}, "notes": ["A Bader charge is not an oxidation state: in a salt it's usually smaller, and in an alloy it also counts how the atoms share the space.", "Our own script averages the atoms' charges, and gives any maximum of the density on a bond between two like atoms of a non-metal or metalloid to those atoms.", "Electrons between the atoms, as in an electride, count as an atom's unless the density has a maximum there.", "The values leave out spin–orbit coupling."], "structure": {"cell": {"a": 4.433, "b": 6.266, "c": 22.128}, "sites": [["Y", "2a", 0, 0, 0], ["Y", "4i", 0, 0, 0.1998], ["Y", "4i", 0, 0, 0.3981], ["Bi", "4j", 0.5, 0, 0.0992], ["Bi", "4j", 0.5, 0, 0.3003], ["Te", "2d", 0.5, 0, 0.5]], "relaxed_in": "r²SCAN+rVV10", "starting_structure": "a calculated one from the Alexandria database"}, "values": {"mean_charges_e": {"Y": 1.7, "Bi": -1.75, "Te": -1.49}, "mean_basin_volumes_Å3": {"Y": 17.4, "Bi": 44.5, "Te": 42.4}}, "ground_state": {"method": "r²SCAN+rVV10", "program": "our DFT code", "energy_above_hull_meV_per_atom": 4, "magnetic_order": "none"}, "run_times": {"this_property": ["Our DFT code, r²SCAN+rVV10 single point with Bader charges (10 atoms, 336 k-points): 16 s on 16 vCPUs (AMD EPYC)."]}}